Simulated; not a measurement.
{"formula": "SrMgCu2", "space_group": "P6_3/mmc", "property": "relaxed structure and formation energy", "method": {"name": "r²SCAN", "program": "dft", "known_error": "On alloys and other crystals with few anions or none in our tests, it missed measured formation enthalpies by 0.05 eV per atom and volumes by 1.5% on average. Its competing phases and elements may have used any of our builds. Put on one zero, their energies agreed within 0.13 meV per atom in nine of ten, but about one magnetic run in fifty ended in another state."}, "notes": ["A learned potential took the relaxation's first steps, and DFT finished it. No distortion of lower symmetry was looked for, except any that an order of spins or orbitals brings, so the crystal may be unstable against one.", "The hull is built from a list of measured and predicted phases of these elements, in the same method. Most of those were relaxed by a learned potential and then loosely by DFT, which in a few left the potential's cell as it was.", "In our tests the cohesive energies of 22 transition metals missed by 0.4 eV per atom on average, and a compound carries its elements' errors in proportion.", "The states at the Fermi level are averaged over about 0.1 eV.", "The formation energy is relative to fcc Sr (ferromagnetic in r²SCAN, unlike the real metal; the moments lower that metal by about 8 meV per Sr atom), hcp Mg and fcc Cu."], "values": {"formation_energy_eV_per_atom": -0.048, "energy_above_hull_meV_per_atom": 55, "cohesive_energy_eV_per_atom": 2.87, "band_gap_eV": 0.0, "states_at_fermi_level_per_eV_per_atom": 0.45, "unenhanced_sommerfeld_coefficient_mJ_per_K2_per_mol_of_atoms": 1.06, "density_g_per_cm3": 4.32, "volume_Å3_per_atom": 22.95, "magnetic_order": "none", "dimensions_of_bonding": 3, "is_polar": false, "nearest_neighbours_Å": {"Mg–Cu": 2.6, "Sr–Cu": 3.03}, "neighbours": {"Sr": "8 Cu (2 at 3.03 and 6 at 3.45 Å, the nearest two 180° apart) and 6 Mg at 3.70 Å", "Mg": "6 Cu at 2.60 Å and 6 Sr at 3.70 Å [distorted icosahedron]", "Cu": "3 Mg at 2.60 Å, 3 Cu at 2.68 Å and 4 Sr (1 at 3.03 and 3 at 3.45 Å)"}, "lowest_mixture_of_other_formulas": [{"formula": "MgCu2", "space_group": "Fd-3m", "share_of_atoms": 0.45, "formation_energy_eV_per_atom": -0.126, "structure_is_from": "the Materials Project"}, {"formula": "SrCu", "space_group": "P6_3/mmc", "share_of_atoms": 0.4, "formation_energy_eV_per_atom": -0.076, "structure_is_from": "the Materials Project"}, {"formula": "SrMg2", "space_group": "P6_3/mmc", "share_of_atoms": 0.15, "formation_energy_eV_per_atom": -0.111, "structure_is_from": "the Materials Project"}], "energy_above_that_mixture_meV_per_atom": 55}, "structure": {"cell": {"a": 4.464, "c": 10.641}, "sites": [["Sr", "2c", "1/3", "2/3", 0.25], ["Mg", "2a", 0, 0, 0], ["Cu", "4f", "1/3", "2/3", 0.5344]], "relaxed_in": "r²SCAN", "before_relaxation": {"source": "a calculated one from the Alexandria database", "space_group": "P6_3/mmc", "cell": {"a": 4.5, "c": 10.616}, "sites": [["Sr", "2c", "1/3", "2/3", 0.25], ["Mg", "2a", 0, 0, 0], ["Cu", "4f", "1/3", "2/3", 0.5385]]}}, "notes_on_the_results": {"notes": ["Another structure of this formula, one from Alexandria in space group R-3m, lies 2 meV per atom below the crystal, which counts as a tie, and has nearly the same volume.", "No lower state came from starting with parallel or opposed spins."]}, "run_times": {"relaxation_and_ground_state": ["The learned potential PET-MAD, first guess at the structure, which DFT may not use (8 atoms): 11 s on 4 vCPUs (AMD EPYC).", "r²SCAN single point, 9 runs (8 atoms): from 8 s (256 k-points, light settings) to 28 s (256 k-points, spin-polarised, light settings) on 4 vCPUs (Intel Xeon), summing to 2.6 min.", "r²SCAN single point, 2 runs (16 atoms, 128 k-points, spin-polarised, light settings): 18 to 19 s each on 16 vCPUs (Intel Xeon).", "r²SCAN relaxation (8 atoms, 324 k-points, 5 steps): 19 s on 4 vCPUs (Intel Xeon).", "r²SCAN relaxation (8 atoms, 605 k-points, 4 steps): 4 s on 16 vCPUs (AMD EPYC).", "r²SCAN single point with band energies (8 atoms, 324 k-points, bands at 128 k-points): 32 s on 4 vCPUs (Intel Xeon).", "Together these used 25 vCPU-minutes."]}}